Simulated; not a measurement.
{"formula": "FrCuCrTe3", "space_group": "P2_1/m", "property": "band gap", "method": {"name": "HSE06, without phonons or spin–orbit coupling", "program": "dft", "known_error": "In our tests HSE06 left no gap in two magnets that are measured to have one of about 1 eV or more."}, "notes": ["The calculation keeps the crystal's symmetry, so it could miss a gap that needs orbitals or charges to order, or atoms to pair.", "The remaining notes are on the crystal's structure and ground state.", "Nearly all the compounds of Fr from which the hull is built are copies of like elements' compounds, so a missing competing phase is likelier than usual.", "r²SCAN+rVV10 can give a metal moments that are too large, or that the real one lacks, and can choose the wrong order."], "caution": "The crystal's structure or ground state is in some doubt; see the notes after the results.", "structure": {"cell": {"a": 9.877, "b": 4.022, "c": 10.599, "beta": 116.56}, "sites": [["Fr", "2e", 0.0239, 0.25, 0.2586], ["Cu", "2e", 0.5168, 0.25, 0.5901], ["Cr", "2e", 0.4752, 0.25, 0.1518], ["Te", "2e", 0.3433, 0.25, 0.8641], ["Te", "2e", 0.6617, 0.25, 0.4381], ["Te", "2e", 0.7157, 0.25, 0.8521]], "relaxed_in": "r²SCAN+rVV10", "starting_structure": "a guess, made by putting other elements into another crystal's structure, with its cell estimated from like compounds, by learned potentials and a fit to DFT's volumes"}, "values": {"band_gap_eV": 0.0}, "ground_state": {"method": "r²SCAN+rVV10", "program": "dft", "energy_above_hull_meV_per_atom": 9, "band_gap_eV": 0.0, "band_gap_with_spin_orbit_eV": 0.0, "magnetic_order": "ferromagnetic", "kind_of_order_is_decided_in_this_method": false}, "notes_on_the_results": {"notes": ["Neither spin has a gap at the Fermi level in HSE06.", "The remaining notes are on the crystal's structure and ground state.", "The magnetic order is undecided, since the lowest states are too close to rank with confidence."]}, "run_times": {"this_property": ["HSE06 single point with band energies, 2 runs (12 atoms, 15 k-points, bands at 13 k-points, spin-polarised): 52 to 71 s each on 32 vCPUs (Intel Xeon).", "PBEsol+U single point, 6 runs (12 atoms, 12 k-points, spin-polarised): 38 to 57 s each on 4 vCPUs (Intel Xeon), summing to 4.8 min.", "PBEsol+U search for the lowest filling of the orbitals (12 atoms, 12 k-points, spin-polarised, light settings): 28 s on 4 vCPUs (Intel Xeon).", "Together these used 86 vCPU-minutes."]}}